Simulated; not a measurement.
{"formula": "Ag6CdTe4", "space_group": "I-42m", "property": "optical response and colour of a metal", "method": {"name": "r²SCAN+rVV10", "program": "dft", "known_error": "In our tests on 21 metals, its reflectance near 633 nm missed the measured one by 4 percentage points in the median, but by 19 to 28 in copper, TiN and AuAl₂, and in an earlier test by 38 in VN."}, "notes": ["The spectrum is that of independent particles, without local fields or spin–orbit coupling. The free electrons' damping isn't calculated, but taken as 0.1 eV. The transitions between bands are smeared by 0.1 eV, and their lifetimes, which would smooth peaks and dips, are left out.", "A reflectance is a flat surface's at normal incidence, and the colour is that of its mirror reflection in daylight. They and ε are means over polarisations. The film is free-standing and has that mean ε, and the sunlight is AM1.5G. The sphere is far smaller than the wavelength, and a value for a range is a mean over photon energy.", "r²SCAN+rVV10 puts the filled d bands of Ag too high, so any transitions from them begin too low, in a true metal by some tenths of an eV.", "The remaining notes are on the crystal's structure and ground state.", "r²SCAN+rVV10 puts Cu's and Ag's filled d levels too high, so such a compound's gap is typically 0.6 to 1.1 eV too narrow, and can close."], "caution": "Some of these results are doubtful; see the notes after them.", "values": {"unscreened_plasma_energy_of_free_electrons_eV": null, "polarisation_of_plasmon_and_onset": "none, as they are those of the mean ε", "lowest_plasmon_eV": null, "interband_onset_eV": null, "reflectance_percent": {"450 nm": 44, "550 nm": 40, "633 nm": 40, "650 nm": 40}, "permittivity_at_633_nm": {"ε1": 16, "ε2": 9.9}, "interband_ε2": {"0.5 eV": 3.9, "0.75 eV": 3.0, "1 eV": 2.8, "1.25 eV": 3.5, "1.5 eV": 5.4, "2 eV": 10, "3 eV": 17, "5 eV": 8.5}, "colour_CIELAB": {"L*": 69, "a*": 1, "b*": -5, "C*": 5}, "sunlight_absorbed_by_an_opaque_piece_percent": 61, "daylight_through_a_10_nm_film_percent": 34, "width_of_hyperbolic_range_eV": 0.0, "absorption_of_a_small_sphere_in_water_um2_per_um3": {"400 to 700 nm": 7.3, "700 to 1350 nm": 1.7}, "mean_interband_ε2_from_800_to_2500_nm": 3.5}, "structure": {"cell": {"a": 6.979, "c": 10.932}, "sites": [["Ag", "4c", 0, 0.5, 0], ["Ag", "8i", 0.1463, 0.1463, 0.3953], ["Cd", "2a", 0, 0, 0], ["Te", "8i", 0.241, 0.241, 0.1486]], "relaxed_in": "r²SCAN+rVV10", "starting_structure": "a calculated one from the Alexandria database"}, "ground_state": {"method": "r²SCAN+rVV10", "program": "dft", "energy_above_hull_meV_per_atom": 44, "magnetic_order": "none"}, "notes_on_the_results": {"notes": ["In this method it is a semimetal, whose few free carriers depend on how the Fermi level is smeared. Their plasma energy comes out about 0.3 eV (0.3 across c and 0.1 along c), which is too rough to count as a value, and the plasmon gets none either.", "Up to 8 eV, the mean ε₂ of the transitions between bands has a local peak of 17 at 3.0 eV. It is already over 1 at 0.3 eV, the lowest energy that is looked at, so no onset is given.", "At 633 nm, depending on the polarisation, it reflects 39% across c and 43% along c, a contrast of 5 points by the unrounded values.", "The absorption of a small sphere of it in water has no strong, clear peak between 0.5 and 5 eV, but rises to 51 μm² per μm³ by 5 eV. The sphere's plasmon needs ε₁ near −3.5 and a small ε₂.", "From 4.17 eV to 4.69 eV, ε₁ is negative for one polarisation and positive for another, and that is the widest of several such stretches. But to count as hyperbolic it has to be larger in size than ε₂ in both, and no such range is 0.05 eV wide. Within that stretch it comes nearest at 4.25 eV, where ε is 1.0 + 11i across c and −1.0 + 11i along c."]}, "run_times": {"this_property": ["r²SCAN+rVV10 single point with independent-particle optics (11 atoms, 245 k-points, 175 bands, k·p interpolation between the k-points): 75 s on 4 vCPUs (AMD EPYC)."]}}